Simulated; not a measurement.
{"formula": "Bi2WO6", "space_group": "Aea2", "property": "vacancy", "of": {"defect": "O vacancy", "site": ["O", "8b", 0.2341, 0.2494, 0.7131], "charge": 0}, "method": {"name": "r²SCAN supercell, relaxed in a fixed cell", "program": "dft", "known_error": "In 25 pure metals the vacancy's energy was 0.3 eV from the measured one on average and up to 1.1 eV off, and O's in twelve oxides 0.8 eV and up to 1.9; no alloy or metallic compound was checked, and of magnetic compounds only two oxides, whose O vacancies were 0.3 and 0.9 eV too high."}, "notes": ["It is in a supercell of 72 atoms that repeats every 10.3 Å.", "In the compound the chemical potential of O is at most its element's, and wherever it is lower, the vacancy costs less by as much.", "Only the neutral defect was calculated, though in a crystal with a gap a charged one may cost less.", "An element's sites are numbered in the order in which the structure lists them.", "The values leave out spin–orbit coupling."], "structure": {"cell": {"a": 5.496, "b": 16.562, "c": 5.518}, "sites": [["Bi", "8b", 0.0246, 0.1733, 0], ["W", "4a", 0, 0, 0.463], ["O", "8b", 0.0774, 0.1071, 0.3889], ["O", "8b", 0.2341, 0.2494, 0.7131], ["O", "8b", 0.2434, 0.4795, 0.1703]], "relaxed_in": "r²SCAN", "starting_structure": "a calculated one from the Materials Project"}, "values": {"formation_energy_with_its_atom_put_in_its_element_eV": 3.85, "the_same_with_no_atom_moved_eV": 4.18, "element_as": "O₂ molecules", "change_of_net_moment_muB": 0.0}, "ground_state": {"method": "r²SCAN", "program": "dft", "energy_above_hull_meV_per_atom": 0, "magnetic_order": "none"}, "notes_on_the_results": {"notes": ["Of the sites that DFT relaxed, the cheapest is O2.", "Relaxing moves the nearest atoms: 4 Bi by between 0.25 Å inwards and 0.15 Å outwards. The only distance that shortens by 0.4 Å or more, to under 3.6 Å, is Bi–Bi, from 3.74 to 3.32 Å.", "The crystal's gap in r²SCAN is 2.52 eV, and the vacancy leaves 2.0 electrons in it, about 1.3 eV above the valence band.", "A learned potential (PET-OMat) gave DFT its first guesses, and found no other low minimum by pushing the atoms around this vacancy. DFT also started from the undistorted crystal, and that gave the form that counts. Also relaxed: O2 from its first guess, 0.40 eV higher (its largest move is Bi's 0.52 Å, its tightest new contact is Bi–O at 2.90 Å and its highest filled level lies about 2.5 eV above the valence band); O3, 0.48 eV higher (its largest move is O's 1.48 Å, its tightest new contact is Bi–O at 2.74 Å and its highest filled level lies about 2.3 eV above the valence band); O1 from its first guess, 0.50 eV higher (its largest move is O's 1.52 Å, its tightest new contact is Bi–O at 2.94 Å and its highest filled level lies about 2.3 eV above the valence band); O1 from the undistorted crystal, 0.84 eV higher.", "The remaining notes are on the crystal's structure and ground state.", "Without spin–orbit coupling, a wide gap in r²SCAN of an oxide of Bi is typically within about 10% of the measured edge of absorption."]}, "run_times": {"this_property": ["The learned potential PET-OMat, relaxations of a supercell with a vacancy (71 atoms, 3 defect positions): 3.2 min on 16 vCPUs (AMD EPYC).", "r²SCAN relaxation in a fixed cell, 8 runs (9 k-points): from 2.3 min (72 atoms, 4 steps) to 23 min (71 atoms, 21 steps) on 16 vCPUs (AMD EPYC), summing to 74 min.", "r²SCAN single point, 19 runs: from 30 s (71 atoms, 9 k-points) to 3.3 min (71 atoms, 9 k-points, spin-polarised) on 16 vCPUs, summing to 35 min.", "r²SCAN single point, 2 runs (18 atoms): 9 s (36 k-points) and 13 s (72 k-points) on 4 vCPUs (AMD EPYC).", "Together these used 30 vCPU-hours.", "Its runs, timed or not, include those on the perfect crystal, but not any shared ones behind its element's energy."]}}